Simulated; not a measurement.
{"formula": "La6BiSe4", "space_group": "Cmcm", "property": "Bader charges", "method": {"name": "r²SCAN+rVV10, with Bader's analysis of the density", "program": "our DFT code", "known_error": "In our tests on over 100 crystals, our DFT code's and VASP's mean charges of an element differed by 0.01 e in the median, and by about 0.3 e at most, in perchlorates, where our DFT code's match a calculation with all the electrons."}, "notes": ["Sites are numbered by element in the order of the structure's list, and are given only where an element's atoms differ by 0.05 e or more.", "A Bader charge is not an oxidation state: in a salt it's usually smaller, and in an alloy it also counts how the atoms share the space.", "Our own script averages the atoms' charges, and gives any maximum of the density on a bond between two like atoms of a non-metal or metalloid to those atoms.", "Electrons between the atoms, as in an electride, count as an atom's unless the density has a maximum there.", "The values leave out spin–orbit coupling."], "caution": "The crystal's structure or ground state is in some doubt; see the notes after the results.", "values": {"mean_charges_e": {"La": 1.33, "Bi": -1.85, "Se": -1.54}, "charges_of_unlike_sites_e": {"La1": 1.57, "La2": 1.19, "La3": 1.44, "La4": 1.17, "Se1": -1.56, "Se2": -1.51}, "mean_basin_volumes_Å3": {"La": 26.5, "Bi": 46.6, "Se": 32.5}}, "structure": {"cell": {"a": 4.357, "b": 14.106, "c": 21.856}, "sites": [["La", "4a", 0, 0, 0], ["La", "4c", 0, 0.1615, 0.25], ["La", "8f", 0, 0.2677, 0.5914], ["La", "8f", 0, 0.4534, 0.1613], ["Bi", "4c", 0, 0.8336, 0.25], ["Se", "8f", 0, 0.0908, 0.123], ["Se", "8f", 0, 0.3597, 0.0367]], "relaxed_in": "r²SCAN+rVV10", "starting_structure": "a calculated one from the Alexandria database"}, "ground_state": {"method": "r²SCAN+rVV10", "program": "our DFT code", "energy_above_hull_meV_per_atom": 48, "magnetic_order": "antiferromagnetic"}, "notes_on_the_results": {"notes": ["The remaining notes are on the crystal's structure and ground state.", "DFT often gives a metal weak moments that the real one lacks, so this one's may not be real."]}, "run_times": {"this_property": ["Our DFT code, r²SCAN+rVV10 single point with Bader charges (44 atoms, 80 k-points, spin-polarised): 6.1 min on 16 vCPUs (Intel Xeon)."]}}